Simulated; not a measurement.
{"formula": "Sr4GaGe3", "space_group": "Pmm2", "property": "electric field gradients and quadrupole couplings", "method": {"name": "r²SCAN", "program": "dft", "known_error": "In our tests on 74 crystals, 83 quadrupole couplings of various elements lay typically 10% from the measured ones, and within 25% four times in five, though small ones can be far off."}, "notes": ["The gradients are for atoms at rest. Vzz is the tensor's principal value of largest size. A coupling is the size of eQVzz/h, for the isotope's tabulated quadrupole moment Q (Stone, IAEA, INDC(NDS)-0833, 2021). A site's number counts its element's sites in the structure's order."], "structure": {"cell": {"a": 4.242, "b": 4.796, "c": 11.537}, "sites": [["Sr", "1a", 0, 0, 0], ["Sr", "1b", 0, 0.5, 0.4952], ["Sr", "1c", 0.5, 0, 0.2712], ["Sr", "1d", 0.5, 0.5, 0.7727], ["Ga", "1a", 0, 0, 0.7001], ["Ge", "1b", 0, 0.5, 0.2037], ["Ge", "1c", 0.5, 0, 0.5648], ["Ge", "1d", 0.5, 0.5, 0.0668]], "relaxed_in": "r²SCAN", "starting_structure": "a calculated one from the Alexandria database"}, "values": {"sites": {"Sr1": {"Vzz_1e21_V_per_m2": -1.23, "asymmetry": 0.51, "isotope": "87Sr", "quadrupole_coupling_size_MHz": 9.07, "highest_NQR_line_MHz": 1.48}, "Sr2": {"Vzz_1e21_V_per_m2": 2.11, "asymmetry": 0.32, "isotope": "87Sr", "quadrupole_coupling_size_MHz": 15.6, "highest_NQR_line_MHz": 2.57}, "Sr3": {"Vzz_1e21_V_per_m2": -1.36, "asymmetry": 0.65, "isotope": "87Sr", "quadrupole_coupling_size_MHz": 10.0, "highest_NQR_line_MHz": 1.61}, "Sr4": {"Vzz_1e21_V_per_m2": -3.66, "asymmetry": 0.21, "isotope": "87Sr", "quadrupole_coupling_size_MHz": 27.0, "highest_NQR_line_MHz": 4.49}, "Ga": {"Vzz_1e21_V_per_m2": 2.47, "asymmetry": 0.32, "Vzz_axis": "along a", "isotope": "69Ga", "quadrupole_coupling_size_MHz": 10.2, "highest_NQR_line_MHz": 5.19}, "Ge1": {"Vzz_1e21_V_per_m2": -12.5, "asymmetry": 0.76, "isotope": "73Ge", "quadrupole_coupling_size_MHz": 59.0, "highest_NQR_line_MHz": 9.36}, "Ge2": {"Vzz_1e21_V_per_m2": -4.91, "asymmetry": 0.79, "isotope": "73Ge", "quadrupole_coupling_size_MHz": 23.3, "highest_NQR_line_MHz": 3.67}, "Ge3": {"Vzz_1e21_V_per_m2": -12.7, "asymmetry": 0.72, "isotope": "73Ge", "quadrupole_coupling_size_MHz": 60.4, "highest_NQR_line_MHz": 9.63}}}, "ground_state": {"method": "r²SCAN", "program": "dft", "energy_above_hull_meV_per_atom": 9, "magnetic_order": "none"}, "notes_on_the_results": {"notes": ["By Löwdin's projections, Ga's p orbital along the axis of Vzz holds 0.65 electrons, and the two across it 0.85 each on average. These counts move charge from anions to cations, so they compare only between sites with like neighbours, and to about 0.03 electron. In our tests an imbalance of under 0.2 electron followed the gradient poorly.", "At Sr1, Sr2, Sr3, Sr4, Ge1, Ge2 and Ge3, a coarser mesh of k-points may change the gradient by up to a quarter, or by 0.04 × 10²¹ V/m² where it is small."]}, "run_times": {"this_property": ["r²SCAN single point with electric field gradients, 2 runs (8 atoms): 16 s (792 k-points) and 32 s (1,680 k-points) on 16 vCPUs (AMD EPYC).", "r²SCAN single point (8 atoms, 378 k-points): 47 s on 4 vCPUs (AMD EPYC).", "Together these used 16 vCPU-minutes."]}}